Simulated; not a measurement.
{"formula": "Sr2FeRuO6", "space_group": "C2/m", "property": "effective masses", "method": {"name": "r²SCAN+U without spin–orbit coupling or phonons, as the bare bands' conductivity masses, averaged over each edge's carriers at 300 K", "program": "The DFT code and BoltzTraP2 26.3.1", "known_error": "We have no test on magnets, whose masses depend strongly on the functional and the U."}, "notes": ["A carrier's mass is the harmonic mean over directions.", "The distance to the next band is the least at one k-point, among the states within 0.1 eV of the edge.", "The masses are averaged over magnetic domains.", "The moments are held in their order, which a real crystal may have lost at 300 K. Another order, even of nearly the same energy, can halve or double a heavy mass.", "These masses can depend strongly on the U, and with the same U two codes differed by a quarter in one of our tests. Real carriers in such a crystal may hop as small polarons, which are left out.", "The remaining notes are on the crystal's structure and ground state.", "r²SCAN+U can choose the wrong magnetic order, or give one to a crystal that really has none."], "caution": "Some of these results are doubtful; see the notes after them.", "values": {"electron_mass_mₑ": 2.3, "electron_masses_by_direction_mₑ": {"at 4° from c": 1.5, "at 4° from the normal to the bc plane": 2.4, "along b": 4.4}, "electron_density_of_states_mass_mₑ": 7.2, "effective_density_of_conduction_states_at_300_K_per_cm3": 4.9e+20, "distance_to_the_next_conduction_band_of_its_spin_eV": 0.04, "hole_mass_mₑ": 2.4, "hole_masses_by_direction_mₑ": {"at 14° from the normal to the bc plane": 2.3, "at 14° from c": 2.4, "along b": 2.5}, "hole_density_of_states_mass_mₑ": 7.8, "effective_density_of_valence_states_at_300_K_per_cm3": 5.5e+20, "distance_to_the_next_valence_band_of_its_spin_eV": 0.01}, "structure": {"cell": {"a": 9.604, "b": 5.537, "c": 5.577, "beta": 125.46}, "sites": [["Sr", "4i", 0.2498, 0, 0.7485], ["Fe", "2a", 0, 0, 0], ["Ru", "2d", 0, 0.5, 0.5], ["O", "4i", 0.2532, 0, 0.2094], ["O", "8j", 0.0226, 0.2526, 0.2765]], "relaxed_in": "r²SCAN+U (U = 2.5 eV on Fe)", "starting_structure": "a calculated one from the Alexandria database"}, "ground_state": {"method": "r²SCAN+U", "program": "dft", "energy_above_hull_meV_per_atom": 0, "magnetic_order": "antiferromagnetic"}, "notes_on_the_results": {"notes": ["The gap of these bands, 1.16 eV, is well under HSE06's, 2.37, but HSE06 can overstate the gaps of such compounds, so either may be the nearer.", "The magnetic cell is twice as large as the crystal's primitive cell. That folds the bands, so the next band can be the same one, brought from another wavevector.", "A check of the slopes at some points suggests that the interpolation makes the holes about 9% too light.", "The remaining notes are on the crystal's structure and ground state.", "In its magnetic order, a distortion strains the crystal by up to 0.2% and shifts atoms by up to 0.06 Å, which is averaged out in the structure that is given.", "The crystal has moments on Ru, which has no U, and in our tests on such compounds the gap in r²SCAN+U was typically a third of HSE06's.", "The ground state leaves out spin–orbit coupling, which is strong on Ru, and can change or remove the moments, and with them the order and any gap."]}, "run_times": {"this_property": ["r²SCAN+U single point with band energies, 5 runs (20 atoms, 192 k-points, spin-polarised): from 84 s (bands at 132 k-points) to 3.1 min (bands at 294 k-points) on 16 vCPUs (AMD EPYC), summing to 11 min.", "BoltzTraP2, band interpolation and Boltzmann transport (20 atoms, 12 bands, 664 irreducible k-points): 14 s on 4 vCPUs (AMD EPYC).", "Together these used 3.0 vCPU-hours."]}}